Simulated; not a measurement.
{"formula": "LiY2OsO6", "space_group": "P2_1/c", "property": "orbital make-up of the electronic states", "method": {"name": "r²SCAN, with Löwdin's projections of the states", "program": "our DFT code", "known_error": "In our tests on 61 crystals, our DFT code and VASP agreed within 0.05 eV on a centre and 1 point on a share nine times in ten, but another choice of orbitals often changes a share by 10 to 60% of itself, and typically moves a centre by 0.1 eV, or by 0.3 for an early metal's d and 0.7 for a metal's p."}, "notes": ["Our DFT code projects the states on free atoms' orbitals, made orthogonal by Löwdin's method, and our own script averages over energy, so counts and shares are approximate.", "A shell's centre is the mean energy of the middle 80% of its filled states, over all its element's atoms, and its marks are the means around their 10% and 90% points. Its count includes its share of the bonds, so a formally empty shell has one too.", "What a shell has below the lowest energy that is counted, as in the 2s bands of N, O and F, is left out, so its count can be short.", "Energies are from the valence-band top, and states are counted down to −12 eV. A shell may have gaps between its marks, so its centre is a mean and needn't be a level. Weight in a distant band can pull a mark far out, and the centre too.", "The shares of the highest filled and the lowest empty state are means over any states that are degenerate with them. Those within 0.3 eV can differ, since a flatter band nearby can outweigh that state.", "The rest of the states lies in shells that aren't named, such as most elements' outer s, or in no orbital, as between the atoms. Most metals' empty p shells aren't projected on, so their neighbours' counts and shares take in part of that weight.", "The d shell of Y is wide enough to take in part of the neighbours' states, so its weight in the filled states can be too high.", "These states are calculated without spin–orbit coupling, which would split Os 5d.", "The remaining notes are on the crystal's structure and ground state.", "A non-collinear magnetic order, of which none was calculated, may be lower.", "With spin–orbit coupling a gap in r²SCAN is usually too narrow, so it needn't be nearer the real one than the gap without.", "The magnetic orders were compared without spin–orbit coupling, which is strong on Os, and can change which is lowest.", "r²SCAN can choose the wrong magnetic order, or give one to a crystal that really has none."], "caution": "The crystal's structure or ground state is in some doubt; see the notes after the results.", "structure": {"cell": {"a": 5.278, "b": 5.688, "c": 9.164, "beta": 124.12}, "sites": [["Li", "2a", 0, 0, 0], ["Y", "4e", 0.2256, 0.0774, 0.7475], ["Os", "2d", 0.5, 0, 0.5], ["O", "4e", 0.1404, 0.1817, 0.4448], ["O", "4e", 0.2623, 0.706, 0.4359], ["O", "4e", 0.3761, 0.0455, 0.2563]], "relaxed_in": "r²SCAN", "starting_structure": "a calculated one from the Open Quantum Materials Database"}, "values": {"filled_shells": {"Y 4d": {"electrons_per_atom": 1.2, "centre_eV": -4.19, "lower_mark_eV": -6.3, "upper_mark_eV": -2.0}, "Os 5d": {"electrons_per_atom": 5.3, "centre_eV": -4.56, "lower_mark_eV": -6.6, "upper_mark_eV": -0.3}, "O 2p": {"electrons_per_atom": 4.9, "centre_eV": -3.64, "lower_mark_eV": -6.1, "upper_mark_eV": -1.8}}, "shares_within_0.3_eV_of_the_valence_band_top_percent": {"O 2p": 49, "Os 5d": 46, "Y 4d": 3, "the rest": 3}, "shares_within_0.3_eV_of_the_conduction_band_bottom_percent": {"Os 5d": 62, "O 2p": 30, "Y 4d": 5, "the rest": 3}, "shares_of_the_highest_filled_state_percent": {"O 2p": 52, "Os 5d": 43, "Y 4d": 2, "the rest": 2}, "shares_of_the_lowest_empty_state_percent": {"Os 5d": 65, "O 2p": 27, "Y 4d": 6, "the rest": 3}}, "ground_state": {"method": "r²SCAN", "program": "our DFT code", "energy_above_hull_meV_per_atom": 0, "magnetic_order": "antiferromagnetic"}, "notes_on_the_results": {"notes": ["The remaining notes are on the crystal's structure and ground state.", "The ground state's band edges weren't searched for again with spin–orbit coupling, so its gap with that may be too wide.", "Without a U, the gap in r²SCAN of a compound with moments on an open d shell can be several times too narrow."]}, "run_times": {"this_property": ["Our DFT code, r²SCAN single point with density of states (40 atoms, 4×4×4 k-mesh, 392-point k-mesh for the density of states, spin-polarised): 6.0 min on 16 vCPUs (Intel Xeon)."]}}